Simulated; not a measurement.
{"formula": "Ba4Ta2O9", "space_group": "P6_3/m", "property": "core-level binding energy in X-ray photoemission", "of": {"line": "Ba 3d5/2"}, "method": {"name": "HSE06 without the valence electrons' spin–orbit coupling, with a core electron taken out of one atom in a supercell of 90 atoms, and the valence electrons relaxed (ΔSCF)", "program": "dft", "known_error": "In our tests without moments, this calculation in HSE06 put 15 measured lines of elements past Ti too low by 0.4 to 2.8 eV, and in our runs it put the 3d lines of Ba and Cs about 5 eV below estimates that add r²SCAN's shift to the metal's measured line, so only differences between one element's crystals should be set against measurements."}, "notes": ["The hole leaves the supercell charged. The DFT code adds 0.42 eV for its periodic images, with the electrons' permittivity of 3.4 to 3.8 that it gives in r²SCAN.", "Counted from the valence band's top, an energy tells as much of that top as of the atom's charge, and a spectrum that is counted from the Fermi level would lie higher.", "The sites of Ba are numbered as the structure lists them, and a value without a site is the mean over its atoms.", "The energies are the calculation's own, with no measured line to set their scale. In the supercell, the DFT code's search for a lower state of the electrons was off. Satellites, vibrations and surfaces are left out.", "The remaining notes are on the crystal's structure and ground state.", "In a wide-gap oxide of Ti, V, Nb, Ta, Mo or W, the gap in r²SCAN is typically 0 to 15% below the measured edge of absorption, by our tests."], "values": {"binding_energy_from_the_valence_band_top_eV": 773.35, "binding_energy_from_the_valence_band_top_by_site_eV": {"Ba1": 773.52, "Ba2": 772.72, "Ba3": 773.57}, "counted_from": "the valence band's top"}, "structure": {"cell": {"a": 6.095, "c": 16.527}, "sites": [["Ba", "2a", 0, 0, 0.25], ["Ba", "2b", 0, 0, 0], ["Ba", "4f", "1/3", "2/3", 0.1336], ["Ta", "4f", "1/3", "2/3", 0.6596], ["O", "6h", 0.4739, 0.046, 0.25], ["O", "12i", 0.1089, 0.3562, 0.6084]], "relaxed_in": "r²SCAN", "starting_structure": "a calculated one from the Materials Project"}, "ground_state": {"method": "r²SCAN", "program": "dft", "energy_above_hull_meV_per_atom": 0, "magnetic_order": "none"}, "notes_on_the_results": {"notes": ["The same calculation in plain r²SCAN gives a mean of 776.93 eV. Part of that difference is the core's own, and alike in all of the element's crystals."]}, "run_times": {"this_property": ["HSE06 single point (30 atoms, 12 k-points): 22 s on 16 vCPUs (AMD EPYC).", "r²SCAN DFPT permittivity and Born charges with their ground state (30 atoms, 32 k-points, 32-point k-mesh for the density and further k-points of its own for the field's response): 15 s on 16 vCPUs (AMD EPYC).", "pydefect, image-charge correction: 2 s on 4 vCPUs (AMD EPYC).", "HSE06 ΔSCF core-level binding energy from a ground state and a spin-polarised core-hole run, 3 runs (90 atoms, 4 k-points): 19 to 27 min each on 32 vCPUs (AMD EPYC), summing to 65 min.", "r²SCAN single point (30 atoms, 12 k-points): 11 s on 4 vCPUs (AMD EPYC).", "r²SCAN ΔSCF core-level binding energy from a ground state and a spin-polarised core-hole run, 3 runs (90 atoms, 4 k-points): 50 to 84 s each on 16 vCPUs (AMD EPYC), summing to 3.4 min.", "Together these used 36 vCPU-hours."]}}